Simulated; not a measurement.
{"formula": "YSF", "space_group": "P4/nmm", "property": "point defect", "of": {"defect": "Eu on Y's site"}, "method": {"name": "HSE06 supercell at one k-point, with the atoms held where r²SCAN left them after a search in PBEsol, and corrected for its size", "program": "VASP 6.6.1, with our DFT code for the band gap and the permittivities, our DFT code for the step to the valence-band top, and pydefect 0.10.1 for the correction", "known_error": "Levels of a 4f shell weren't checked against measurement, but in r²SCAN Eu's lay 1.1 and 2.9 eV nearer the valence band, in two crystals, than an empirical model of spectra puts them. Any check of this hybrid's levels against measurement, here or in the notes, used r²SCAN's step from the supercell's highest filled level to the valence-band top. None was repeated with the hybrid's own step, which is used here. That step is calculated in our DFT code, and is taken to be the same in VASP."}, "notes": ["Charges from +2 to −2 were calculated, in a supercell of 48 atoms whose images lie 10.2 Å apart. There, at one mean-value k-point, away from Γ, VASP relaxed 17 defect structures with PBEsol, and then, with r²SCAN, the best at each charge that the defect held. A relaxation stops, often at its first step in the second functional, once it is predicted to gain under 4 meV more in the first or 8 meV in the second, and that gain is counted. One that runs out of steps may have up to 50 meV left. The size correction (after Kumagai and Oba) uses a static permittivity of 14.4 to 16.1 by axis.", "Where Eu has a partly filled d or f shell, its levels are less sure, since its structures and spins come from semilocal functionals, and a hybrid too can misplace such a shell. Spin–orbit coupling is left out, though it is strong in the f shell of Eu.", "Each charge's spin was set by Hund's rule. An electron that might trap itself beside it wasn't sought. Only the nearest neighbours are listed, so longer bonds may be left out.", "The remaining notes are on the crystal's structure and ground state.", "The gap in r²SCAN is typically 20 to 30% too narrow, by our tests."], "caution": "The crystal's structure or ground state is in some doubt; see the notes after the results.", "values": {"host_band_gap_eV": 2.28, "stable_charges": [0, -1], "transition_levels": [{"charges": "0/-1", "above_valence_band_eV": 1.54, "below_conduction_band_eV": 0.74}]}, "structure": {"origin_choice": 2, "cell": {"a": 3.777, "c": 6.822}, "sites": [["Y", "2c", 0.25, 0.25, 0.227], ["S", "2c", 0.25, 0.25, 0.6457], ["F", "2a", 0.75, 0.25, 0]], "relaxed_in": "r²SCAN", "starting_structure": "a calculated one from the Materials Project"}, "ground_state": {"method": "r²SCAN", "program": "our DFT code", "energy_above_hull_meV_per_atom": 0, "magnetic_order": "none"}, "notes_on_the_results": {"notes": ["VASP then ran HSE06 on two of the defect's structures and on the perfect cell, with the atoms held. Those are the states that were stable in r²SCAN or might become so, with any other spin that lay lowest in PBEsol but that neither of the two could hold, and the hybrid hasn't tested any other charge. The valence-band top is the perfect cell's highest level, moved by HSE06's own step from its k-point to the true top, and the gap of 2.3 eV is HSE06's by our DFT code. The step from the perfect cell's highest filled level to the valence-band top is 0.21 eV, by two HSE06 runs in our DFT code on r²SCAN's structures: the perfect supercell at its one k-point, and the crystal's own cell on a k-mesh. Having only one k-point shifts that level, usually downwards through the exact exchange, and counting the step from it cancels that error.", "As the Fermi level rises through the gap, the defect's charge goes from 0 to −1. (0/−1) lies 1.54 eV above the valence-band top and 0.74 eV below the conduction-band bottom. No positive state was found to be stable in the gap.", "Counting from the valence-band top, the study from r²SCAN's energies, in the same gap, has (0/−1) at 1.53 eV.", "At a charge of 0, with six unpaired electrons and 98% of the atoms' spin on one Eu, it has 4 F at 2.52 Å and 5 S at 2.82 to 2.86 Å, where Y had 4 F at 2.44 Å and 5 S at 2.81 to 2.86 Å. At a charge of −1, with seven unpaired electrons and 99% of the atoms' spin on one Eu, it has 4 F at 2.55 Å and 5 S at 2.86 to 2.91 Å, where Y had 4 F at 2.44 Å and 5 S at 2.81 to 2.86 Å.", "At least one of VASP's SCFs in the hybrid diverged. Our script discards such an SCF and tries again, with gentler mixing or else by direct minimisation (ALGO = All), which the inputs here may not show. A retry can fail too, or end in an electronic state that isn't the lowest.", "The remaining notes are on the crystal's structure and ground state.", "Only estimates put some other structures of this formula higher, so one may still be lower. They rest partly on a stored DFT result in our DFT code's r²SCAN, and partly on a structure that a learned potential relaxed, and DFT didn't."]}, "run_times": {"this_property": ["Our DFT code, r²SCAN single point (6 atoms, 100 k-points): 4 s on 4 vCPUs (AMD EPYC).", "Our DFT code, HSE06 single point (6 atoms, 108 k-points): 10 s on 16 vCPUs (AMD EPYC).", "Our DFT code, r²SCAN single point with band energies (6 atoms, 216 k-points, bands at 4 k-points): 6 s on 4 vCPUs (AMD EPYC).", "Our DFT code, r²SCAN DFPT Γ-point phonons, permittivity and Born charges with their ground state (6 atoms, 150 k-points, further k-points of its own for the field's response): 30 s on 4 vCPUs (AMD EPYC).", "pydefect, finite-size charge corrections, 18 runs: 2 to 3 s each on 4 vCPUs (AMD EPYC), summing to 39 s.", "Our DFT code, HSE06 single point of the perfect supercell for the step to the valence-band top (48 atoms, 1 k-point): 30 s on 16 vCPUs (Intel Xeon).", "Our DFT code, HSE06 single point with band edges for the step to the valence-band top (6 atoms, 196 k-points): 25 s on 16 vCPUs (Intel Xeon).", "Its runs, timed or not, include those on the perfect crystal, and the semilocal search for the defect's structures."]}}